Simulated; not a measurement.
{"material": "Pm-3m Ni₃Ge(110) on P-62m Pd₂Si(10-10)", "family": "joints between two conductors", "design": {"substrate": "Pd2Si", "film": "Ni3Ge", "fit": 1}, "method": "One abrupt interface between two stoichiometric slabs in vacuum, at 0 K, with the film strained to the substrate. Indices are on the axes of each space group's standard setting. Each crystal was relaxed beforehand in r²SCAN+rVV10 in VASP. The learned potential PET-MAD ranked its faces and endings, and with D3 chose the arrangement, and but for magnetic metals and some other magnets set the film's thinning and inner displacements and each slab's far face, which DFT holds as they are. r²SCAN+rVV10 in our DFT code (PAW, 480 eV, dipole correction) relaxed up to 6 Å on each side of the interface, and the same atoms of each slab alone, for up to three pairs of endings. The values are those of the pair with the highest work of separation less the cost of its two cuts, which is the potential's less what the bare slabs gain in DFT.", "check_against_measurements": {"summary": "The works were compared with published values for 30 pairs. The 6 pairs of solid elements, whose values rest on estimated surface energies, were 0.27 J/m² off (root mean square), but the 24 of a metal on a carbide, nitride or boride, mostly measured as liquid drops and then raised by 28% (the median by which the solid metals' calculated surface energies exceed their liquids' measured surface tensions), were 1.3 J/m² too high on average, and their differences hardly beat predicting none (1.15 against 1.26 J/m²). The work functions of 41 faces, nearly all of elements, were 0.31 eV off, and 0.11 eV too low on average. Works between other compounds, and the distance, are unchecked. About a fifth of the library was added after this comparison: most of its magnets, ordered alloys and semimetals, every crystal of over 24 atoms, and those with Pr, Nd or a noble gas.", "properties": {"work of separation": {"bar": "missed, with an error in a change of 1.18 J/m², against a bar of 0.45 and 1.44 for predicting no change", "least_change_taken_as_resolved": "1.45 J/m²"}, "contact potential": {"bar": "missed, with an error in a change of 0.41 eV, against a bar of 0.30 and 0.82 for predicting no change", "least_change_taken_as_resolved": "0.45 eV"}}}, "warnings": ["Nothing tests how far the two crystals would react in time, or whether this interface could be grown. Other faces, endings or oxygen contents can give very different values."], "substrate": {"formula": "Pd2Si", "space_group": "P-62m", "lattice_lengths_A": [6.466, 6.466, 3.492], "face": "(10-10)", "cells_in_the_ending": 1, "outer_planes_before_relaxing": "Pd, Si at 0.4 Å, Pd at 0.7 Å, Pd at 1.9 Å", "on_the_relaxed_bare_face": "each element's outermost atom lies at a depth of 0.0 Å for Pd and 0.4 Å for Si", "bare_work_function_eV": 4.7}, "film": {"formula": "Ni3Ge", "space_group": "Pm-3m", "lattice_lengths_A": [3.523, 3.523, 3.523], "face": "(110)", "cells_in_the_ending": 1, "outer_planes_before_relaxing": "Ni₂, NiGe at 1.2 Å, Ni₂ at 2.5 Å", "on_the_relaxed_bare_face": "each element's outermost atom lies at a depth of 0.0 Å for Ni and 1.1 Å for Ge", "note": "The lattice lengths are the unstrained crystal's, and the bare levels the strained film's.", "bare_work_function_eV": 4.56}, "fit": "4 cells of Ni₃Ge(110) on 3 of Pd₂Si(10-10), with [001] along [0001], in 67.7 Å² and 161 atoms; the film is strained by −0.9% and −2.7% in the plane and +1.6% along its normal", "values": {"work_of_separation_J_per_m2": 4.11, "shortest_distance_across_A": 2.26, "contact_potential_eV": -0.14}, "standard_errors": {}, "definitions": {"work_of_separation_J_per_m2": "The energy to part the interface into two relaxed slabs, with the film still strained.", "shortest_distance_across_A": "The shortest distance between an atom of the substrate and one of the film.", "contact_potential_eV": "The film's work function less the substrate's, on the bare faces that join."}, "search": ["the learned potential PET-MAD, with D3's dispersion, relaxed 48 placings of 6 pairs of endings, and has a work of separation of 4.41 J/m² for this one", "Pd₂Si ends, before relaxing and in one cell of its face, in Pd, Si at 0.4 Å, Pd at 0.7 Å, Pd at 1.9 Å", "Ni₃Ge ends, before relaxing and in one cell of its face, in Ni₂, NiGe at 1.2 Å, Ni₂ at 2.5 Å"], "other_endings": ["in the same DFT with Pd₂Si ending in Pd, Si at 0.3 Å, Pd at 0.7 Å, Pd₂Si at 2.2 Å, which ranks 0.26 J/m² behind: contact potential −0.19 eV and work of separation 3.71 J/m², with a bare work function of 4.76 eV for Pd₂Si and Ni–Si nearest across (its joined cell's furthest atom, of Pd, moved 0.41 Å)", "in the same DFT with Pd₂Si ending in Pd₂Si, Pd at 1.5 Å, Si at 1.9 Å, Pd at 2.2 Å, which ranks 0.50 J/m² behind: contact potential −0.12 eV and work of separation 3.61 J/m², with a bare work function of 4.69 eV for Pd₂Si and Ni–Si nearest across (its joined cell's furthest atom, of Pd, moved 0.52 Å)"], "bonding": "shortest distance across 2.26 Å (Ni–Si, the film's atom first); contacts within 1.17 times their covalent radii and 0.7 Å of both atoms' shortest: Ni–Si 20.7 per nm² at 2.26–2.52 Å, Ni–Pd 28.1 per nm² at 2.47–3.02 Å, Ge–Si 1.5 per nm² at 2.67 Å, Ge–Pd 3.0 per nm² at 2.68–2.73 Å", "structure": {"cell_A": [[3.492, 0.0, 0.0], [0.0, 19.397, 0.0], [0.0, 0.0, 40.96]], "symbols": "Pd Pd Si Pd Si Pd Pd Si Pd Pd Pd Si Pd Si Pd Pd Si Pd Pd Pd Si Pd Si Pd Pd Si Pd Pd Pd Si Pd Si Pd Pd Si Pd Pd Pd Si Pd Si Pd Pd Si Pd Pd Pd Si Pd Si Pd Pd Si Pd Pd Pd Si Pd Si Pd Pd Si Pd Pd Pd Si Pd Si Pd Pd Si Pd Pd Pd Si Pd Si Pd Pd Si Pd Ni Ge Ni Ni Ni Ge Ni Ni Ni Ge Ni Ni Ni Ge Ni Ni Ni Ge Ni Ni Ni Ge Ni Ni Ni Ge Ni Ni Ni Ge Ni Ni Ni Ge Ni Ni Ni Ge Ni Ni Ni Ge Ni Ni Ni Ge Ni Ni Ni Ge Ni Ni Ni Ge Ni Ni Ni Ge Ni Ni Ni Ge Ni Ni Ni Ge Ni Ni Ni Ge Ni Ni Ni Ge Ni Ni Ni Ge Ni Ni", "substrate_atoms": 81, "positions_from_the_learned_potential_A": [[0.0, 5.9, 6.88], [1.75, 1.71, 6.55], [0.0, 3.35, 6.61], [1.75, 4.13, 8.05], [1.75, 0.09, 8.39], [3.49, 2.02, 8.8], [0.0, 5.16, 9.98], [1.75, 3.24, 10.3], [1.75, 0.84, 10.66], [0.0, 2.54, 12.15], [1.75, 4.75, 12.15], [0.0, 0.0, 12.15], [1.75, 0.86, 13.63], [1.75, 3.23, 14.01], [0.0, 5.19, 14.35], [0.0, 1.96, 15.54], [1.75, 6.47, 15.88], [1.75, 4.09, 16.26], [0.0, 5.81, 17.67], [1.75, 1.5, 17.65], [3.49, 3.21, 17.67], [1.74, 4.02, 19.05], [1.75, 0.18, 19.63], [3.49, 1.91, 19.75], [3.49, 4.97, 20.77], [1.75, 4.09, 22.11], [1.75, 1.63, 21.77], [0.0, 12.37, 6.88], [1.75, 8.18, 6.55], [0.0, 9.82, 6.61], [1.75, 10.59, 8.05], [1.75, 6.56, 8.39], [3.49, 8.48, 8.8], [0.0, 11.62, 9.98], [1.75, 9.7, 10.3], [1.75, 7.31, 10.66], [0.0, 9.01, 12.15], [1.75, 11.22, 12.15], [0.0, 6.47, 12.15], [1.75, 7.32, 13.63], [1.75, 9.7, 14.01], [0.0, 11.66, 14.35], [0.0, 8.43, 15.54], [1.75, 12.93, 15.88], [1.75, 10.55, 16.26], [3.49, 12.2, 17.86], [1.75, 8.06, 17.73], [0.0, 9.74, 17.86], [1.75, 10.39, 19.48], [1.74, 6.42, 19.41], [0.0, 8.26, 20.04], [0.0, 11.97, 20.87], [1.74, 9.34, 21.81], [1.75, 6.82, 21.69], [0.0, 18.83, 6.88], [1.75, 14.65, 6.55], [0.0, 16.28, 6.61], [1.75, 17.06, 8.05], [1.75, 13.02, 8.39], [3.49, 14.95, 8.8], [0.0, 18.09, 9.98], [1.75, 16.17, 10.3], [1.75, 13.77, 10.66], [0.0, 15.48, 12.15], [1.75, 17.68, 12.15], [0.0, 12.93, 12.15], [1.75, 13.79, 13.63], [1.75, 16.16, 14.01], [0.0, 18.12, 14.35], [0.0, 14.89, 15.54], [1.75, 19.4, 15.88], [1.75, 17.02, 16.26], [3.49, 18.69, 17.8], [1.75, 14.48, 17.71], [0.0, 16.22, 17.83], [1.75, 17.08, 19.44], [1.75, 12.97, 19.58], [3.49, 14.87, 19.87], [3.49, 18.73, 20.98], [1.76, 16.45, 21.79], [1.75, 13.93, 21.78], [1.75, 13.99, 34.4], [1.75, 11.57, 34.41], [0.0, 10.36, 33.24], [0.0, 12.78, 33.24], [1.75, 11.57, 31.94], [1.75, 13.99, 31.95], [3.49, 12.78, 30.69], [3.49, 10.36, 30.69], [1.75, 13.99, 29.44], [1.75, 11.57, 29.44], [3.49, 10.35, 28.16], [0.0, 12.77, 28.19], [1.75, 11.55, 26.9], [1.75, 13.98, 26.94], [0.0, 12.8, 25.71], [3.49, 10.38, 25.59], [1.75, 14.02, 24.44], [1.75, 11.6, 24.35], [3.49, 10.41, 22.94], [0.0, 12.79, 23.29], [1.75, 9.15, 34.4], [1.75, 6.72, 34.41], [0.0, 5.51, 33.24], [0.0, 7.93, 33.24], [1.75, 6.72, 31.94], [1.75, 9.14, 31.95], [3.49, 7.93, 30.69], [3.49, 5.51, 30.69], [1.75, 9.14, 29.44], [1.75, 6.72, 29.44], [3.49, 5.52, 28.18], [3.49, 7.94, 28.16], [1.74, 6.74, 26.91], [1.75, 9.16, 26.88], [3.49, 7.96, 25.6], [3.49, 5.5, 25.69], [1.74, 9.2, 24.27], [1.74, 6.75, 24.41], [3.49, 5.54, 23.24], [0.0, 8.05, 23.03], [1.75, 4.3, 34.4], [1.75, 1.87, 34.41], [0.0, 0.66, 33.24], [0.0, 3.08, 33.24], [1.75, 1.87, 31.94], [1.75, 4.29, 31.95], [3.49, 3.08, 30.69], [3.49, 0.66, 30.69], [1.75, 4.29, 29.44], [1.75, 1.87, 29.44], [3.49, 0.66, 28.2], [3.49, 3.09, 28.18], [1.75, 1.87, 26.94], [1.75, 4.3, 26.93], [3.49, 3.05, 25.66], [3.49, 0.63, 25.73], [1.74, 4.26, 24.41], [1.74, 1.8, 24.43], [3.49, 0.58, 23.29], [3.49, 3.06, 23.1], [1.75, 18.84, 34.4], [1.75, 16.42, 34.41], [0.0, 15.21, 33.24], [0.0, 17.63, 33.24], [1.75, 16.42, 31.94], [1.75, 18.84, 31.95], [3.49, 17.63, 30.69], [3.49, 15.2, 30.69], [1.75, 18.84, 29.44], [1.75, 16.42, 29.44], [3.49, 15.2, 28.19], [3.49, 17.63, 28.19], [1.74, 16.41, 26.95], [1.74, 18.83, 26.95], [3.49, 17.61, 25.69], [3.49, 15.21, 25.68], [1.74, 18.79, 24.43], [1.75, 16.41, 24.46], [0.0, 15.24, 23.08], [3.49, 17.58, 23.16]], "relaxed_positions_A": [[0.0, 5.9, 6.88], [1.75, 1.71, 6.55], [0.0, 3.35, 6.61], [1.75, 4.13, 8.05], [1.75, 0.09, 8.39], [3.49, 2.02, 8.8], [0.0, 5.16, 9.98], [1.75, 3.24, 10.3], [1.75, 0.84, 10.66], [0.0, 2.54, 12.15], [1.75, 4.75, 12.15], [0.0, 0.0, 12.15], [1.75, 0.86, 13.63], [1.75, 3.23, 14.01], [0.0, 5.19, 14.35], [0.0, 1.96, 15.54], [1.75, 6.47, 15.88], [1.75, 4.09, 16.26], [-0.0, 5.8, 17.67], [1.75, 1.5, 17.65], [3.49, 3.2, 17.68], [1.75, 4.0, 19.06], [1.75, 0.17, 19.63], [3.49, 1.88, 19.77], [3.49, 4.98, 20.8], [1.75, 4.1, 22.15], [1.75, 1.64, 21.79], [0.0, 12.37, 6.88], [1.75, 8.18, 6.55], [0.0, 9.82, 6.61], [1.75, 10.59, 8.05], [1.75, 6.56, 8.39], [3.49, 8.48, 8.8], [0.0, 11.62, 9.98], [1.75, 9.7, 10.3], [1.75, 7.31, 10.66], [0.0, 9.01, 12.15], [1.75, 11.22, 12.15], [0.0, 6.47, 12.15], [1.75, 7.32, 13.63], [1.75, 9.7, 14.01], [0.0, 11.66, 14.35], [0.0, 8.43, 15.54], [1.75, 12.93, 15.88], [1.75, 10.55, 16.26], [3.49, 12.18, 17.88], [1.75, 8.04, 17.75], [-0.0, 9.72, 17.86], [1.75, 10.38, 19.48], [1.75, 6.39, 19.42], [-0.0, 8.23, 20.06], [-0.0, 11.98, 20.89], [1.75, 9.31, 21.82], [1.75, 6.83, 21.72], [0.0, 18.83, 6.88], [1.75, 14.65, 6.55], [0.0, 16.28, 6.61], [1.75, 17.06, 8.05], [1.75, 13.02, 8.39], [3.49, 14.95, 8.8], [0.0, 18.09, 9.98], [1.75, 16.17, 10.3], [1.75, 13.77, 10.66], [0.0, 15.48, 12.15], [1.75, 17.68, 12.15], [0.0, 12.93, 12.15], [1.75, 13.79, 13.63], [1.75, 16.16, 14.01], [0.0, 18.12, 14.35], [0.0, 14.89, 15.54], [1.75, 19.4, 15.88], [1.75, 17.02, 16.26], [3.49, 18.66, 17.81], [1.75, 14.48, 17.71], [-0.0, 16.21, 17.83], [1.75, 17.04, 19.47], [1.75, 12.96, 19.59], [3.49, 14.8, 19.87], [3.49, 18.72, 20.99], [1.75, 16.43, 21.83], [1.75, 13.94, 21.81], [1.75, 14.01, 34.46], [1.75, 11.59, 34.46], [0.0, 10.38, 33.29], [0.0, 12.8, 33.29], [1.75, 11.59, 31.99], [1.75, 14.01, 32.0], [3.49, 12.8, 30.75], [3.49, 10.37, 30.75], [1.75, 14.01, 29.49], [1.75, 11.58, 29.49], [3.49, 10.37, 28.19], [-0.0, 12.78, 28.24], [1.75, 11.57, 26.93], [1.75, 14.0, 26.98], [-0.0, 12.81, 25.74], [3.49, 10.4, 25.6], [1.75, 14.04, 24.47], [1.75, 11.62, 24.37], [3.49, 10.41, 22.93], [-0.0, 12.81, 23.31], [1.75, 9.16, 34.46], [1.75, 6.74, 34.46], [0.0, 5.53, 33.29], [0.0, 7.95, 33.29], [1.75, 6.74, 31.99], [1.75, 9.16, 32.0], [3.49, 7.95, 30.75], [3.49, 5.52, 30.75], [1.75, 9.16, 29.49], [1.75, 6.74, 29.49], [3.49, 5.53, 28.23], [3.49, 7.96, 28.2], [1.75, 6.76, 26.95], [1.75, 9.18, 26.91], [3.49, 7.98, 25.64], [3.49, 5.52, 25.73], [1.75, 9.22, 24.3], [1.75, 6.76, 24.46], [3.49, 5.54, 23.27], [-0.0, 8.05, 23.07], [1.75, 4.31, 34.46], [1.75, 1.89, 34.46], [0.0, 0.68, 33.29], [0.0, 3.1, 33.29], [1.75, 1.89, 31.99], [1.75, 4.31, 32.0], [3.49, 3.1, 30.75], [3.49, 0.68, 30.75], [1.75, 4.31, 29.49], [1.75, 1.89, 29.49], [3.49, 0.68, 28.25], [3.49, 3.11, 28.23], [1.75, 1.89, 26.98], [1.75, 4.31, 26.98], [3.49, 3.07, 25.7], [3.49, 0.65, 25.76], [1.75, 4.27, 24.46], [1.75, 1.81, 24.46], [3.49, 0.57, 23.3], [3.49, 3.06, 23.14], [1.75, 18.86, 34.46], [1.75, 16.44, 34.46], [0.0, 15.23, 33.29], [0.0, 17.65, 33.29], [1.75, 16.44, 31.99], [1.75, 18.86, 32.0], [3.49, 17.65, 30.75], [3.49, 15.22, 30.75], [1.75, 18.86, 29.49], [1.75, 16.43, 29.49], [3.49, 15.21, 28.24], [3.49, 17.65, 28.24], [1.75, 16.43, 26.99], [1.75, 18.85, 26.98], [3.49, 17.63, 25.73], [3.49, 15.23, 25.72], [1.75, 18.8, 24.46], [1.75, 16.42, 24.5], [-0.0, 15.25, 23.14], [3.49, 17.59, 23.18]], "largest_force_eV_per_A": 0.014}, "run_times": ["structure search with the learned potential PET-MAD and D3 (161 atoms): 363 s on 16 vCPUs (AMD EPYC).", "r²SCAN+rVV10 relaxation of a slab in our DFT code, 7 runs (80 to 161 atoms): 125 to 1,540 s each on 16 vCPUs (AMD EPYC, Intel Xeon).", "r²SCAN+rVV10 single point of a slab in our DFT code, 5 runs (80 to 161 atoms): 59 to 532 s each on 16 vCPUs (AMD EPYC).", "r²SCAN+rVV10 single point of a slab in our DFT code, 2 runs (161 atoms): 254 to 317 s each on 60 vCPUs (AMD EPYC, Intel Xeon)."]}